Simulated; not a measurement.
{"fragment": "RhCp(CO)", "formula": "RhC6H5O", "abbreviations": {"Cp": "cyclopentadienyl, C5H5"}, "face": "Rh(211)", "about": "Part of a network of reactions for the thermal atomic layer deposition of Rh on itself. The slab was cut from the crystal at rev-vdW-DF2's lattice (a = 3.811 Å), and is 8.4 Å thick, with its lowest 50% of atoms held. It has (111) terraces three atoms wide, between (100) steps. In rev-vdW-DF2's tests of this slab with Cl, CO and an adatom, a finer k-mesh than the energies' moved an energy of adsorption by up to 0.02 eV (1.3%), a wider cell (where the site was the same) by 0.006 eV (0.4%), and more held layers by 0.03 eV (1.7%), where the percentages are of those energies' mean size. The clean slab has no moment in rev-vdW-DF2, but r²SCAN+rVV10 has a magnetic state that is 2 meV an atom lower, which isn't used.", "method": "Plane-wave PAW DFT. rev-vdW-DF2 made the structures and vibrations, from starts that learned potentials proposed, and r²SCAN+rVV10, optB88-vdW and RPBE are single points on those structures. optB88-vdW is close kin to rev-vdW-DF2, so their agreement shows little, and RPBE has no dispersion, so it binds large fragments too weakly. A star marks what is adsorbed. Each fragment is alone in its cell on a clean face, where a film that grows is crowded and rough. Energies are electronic, with no zero-point energy unless they say so. The slab is Rh72, with its lowest 36 atoms held, in a cell of 1.07 nm² by 25 Å, with a dipole correction. Its k-mesh is 2×2 shifted for structures and 3×3 for energies, which are extrapolated from a Gaussian smearing of 0.2 eV. Each energy had a search for lower electronic states. rev-vdW-DF2's also tested for a magnet, and the other methods have spin only where it found one. Free molecules and solids were relaxed in rev-vdW-DF2 too, in cells and meshes of their own, and each method has one cutoff for them and the slab. Atoms count as bonded within 1.22 times the sum of their covalent radii plus 0.1 Å, and hollows of different stacking aren't told apart. Wavenumbers are with the slab held still, so by the reduced mass the stretch of a bond to one of its atoms is too low, by up to about half where that atom is much the lighter.", "search": "The learned potential PET-MAD relaxed 112 starts, which were made by docking it at random sites. It then tried 96 changes to the lowest. Another learned potential relaxed 144 more starts. DFT relaxed 5 of the proposed structures.", "known_errors": ["Against 9 binding energies of H, O and small molecules on Ru, Rh and Ir, derived from measurements, the mean absolute error was 0.33 eV (29% of the mean size) in rev-vdW-DF2, 0.49 (43%) in r²SCAN+rVV10, 0.33 (29%) in optB88-vdW and 0.29 (25%) in RPBE. In rev-vdW-DF2, all of them were too strong. RPBE's error is mostly that of NH₃ and two alkanes, which it binds too weakly or not at all. In rev-vdW-DF2, 7 differences between them of over 0.2 eV (0.61 on average) were 25% off, and 100% had the right sign. So rev-vdW-DF2 missed our pass mark (0.2 eV and 25%, with differences under 50% off and 85% right in sign). Trends between faces are barely tested. No measured case had a halogen, a precursor or a large ligand, or was on Mo or a compound.", "In all 26 whole reactions that were checked against tabulated enthalpies (of metal halides, carbonyls and RuO₄), all four methods put the way from the gaseous precursor to the film too far uphill, by a mean 1.6 to 1.9 eV a molecule (47% to 57% of the mean size). Their spread doesn't show this error, and how it's shared among the steps is unknown.", "A random 75 early fragments were searched again, about three times as hard and from another seed. In rev-vdW-DF2 that found a state over 0.1 eV lower (3% of a mean formation energy) in 6 of them, by at most 0.8 eV. The larger ones among them had had about 50 to 65 starts on PET-MAD, where later ones have 112."], "first_starts_that_became_something_else_on_PET-MAD": {"Rh(Cp)* + CO*": 14, "Rh(cyclo[CCHCHCHCH])(CO)* + H*": 4, "Rh([O][C]12[CH][CH][CH][CH]1[CH]2)*": 1}, "formation_energy_eV": {"reaction": "Rh(solid) + 6 CH4(g) + H2O(g) → RhCp(CO)* + 10.5 H2(g)", "rev-vdW-DF2": 4.49, "r²SCAN+rVV10": 5.03, "optB88-vdW": 4.49, "RPBE": 6.66, "range": "2.17 eV, 42% of their mean size (0.54 eV without RPBE)", "signs": "agree"}, "in_rev-vdW-DF2": {"bonded": "Rh to 5 Rh; C to 1 Rh (×5)", "bonds_to_the_slab_Å": {"Rh1–Rh(s)": [2.56, 2.56, 2.62, 2.64, 2.64], "C2–Rh(s)": [2.28], "C6–Rh(s)": [2.28], "C8–Rh(s)": [2.18], "C10–Rh(s)": [2.18], "C12–Rh(s)": [2.01]}, "own_bonds_Å": {"Rh1–C4": 2.13, "C2–C4": 1.46, "C4–C6": 1.46, "C6–C8": 1.44, "C2–C10": 1.44, "C8–C10": 1.48, "Rh1–C12": 2.0, "C12–O13": 1.18}, "bader_charge_e": -0.21, "bader_charges_e": {"Rh1": 0.21, "C2": -0.09, "C4": -0.1, "C6": -0.09, "C8": -0.09, "C10": -0.09, "C12": 0.81, "O13": -1.11}, "work_function_eV": {"clean": 5.15, "with_it": 4.63}, "d_band_centre_of_the_bonded_atoms_when_clean_eV": -1.76, "largest_move_of_a_slab_atom_Å": 0.21, "wavenumbers_cm-1": "38 68 97 131 138 140 180 211 307 315 373 379 399 407 578 606 758 762 774 775 791 872 878 930 949 990 1025 1034 1228 1277 1283 1343 1362 1788 3085 3085 3095 3111 3115", "poses_and_their_eV_above_it_on_the_structures_mesh": [["Rh to 5 Rh; C to 1 Rh (×5)", 0.0], ["Rh to 5 Rh; C to 1 Rh (×4)", 0.01], ["Rh to 5 Rh; C to 1 Rh (×6)", 0.07]], "structure_Å": "Rh1 0.00 0.00 0.72; C2 -2.04 -0.64 2.39; H3 -2.66 0.18 2.76; C4 -0.60 -0.73 2.63; H5 -0.09 -0.10 3.35; C6 -0.22 -2.13 2.39; H7 0.71 -2.56 2.76; C8 -1.39 -2.87 2.02; H9 -1.51 -3.95 2.17; C10 -2.54 -1.94 2.02; H11 -3.57 -2.27 2.17; C12 1.18 1.45 1.44; O13 1.52 1.88 2.49; Rh(s) -1.01 0.96 -1.42; Rh(s) 1.14 -0.80 -1.42; Rh(s) 1.46 1.79 -0.51; Rh(s) -0.31 -2.56 0.16; Rh(s) -2.45 -0.81 0.16"}, "doubts": ["Some of these results are doubtful; see the notes after them."], "notes_on_the_results": {"doubts": ["It has a ring that lies on the slab, and holds its Rh by only one carbon, so it's well on the way to splitting.", "In DFT 1 of its 5 starts didn't stay whole, and the lowest of those became Rh(CO)* + (Cp)*, so this minimum may be a high and short-lived one, whose energy is no guide to how strongly the face binds it."]}, "run_times": ["a search for a fragment's poses with the learned potential PET-MAD (85 atoms): 1,026 s on 16 vCPUs (Intel Xeon).", "relaxations with a learned potential, and not DFT (85 atoms): 35 s on one shared H100.", "rev-vdW-DF2 relaxation of a slab, 6 runs (72 to 85 atoms): 34 to 589 s each on 16 vCPUs (AMD EPYC, Intel Xeon).", "rev-vdW-DF2 single point on a slab, with a search for lower electronic states, 4 runs (72 to 85 atoms): 25 to 554 s each on 16 vCPUs (AMD EPYC, Intel Xeon).", "r²SCAN+rVV10 single point on a slab, with a search for lower electronic states, 2 runs (72 to 85 atoms): 122 to 145 s each on 16 vCPUs (AMD EPYC).", "optB88-vdW single point on a slab, with a search for lower electronic states, 2 runs (72 to 85 atoms): 38 to 63 s each on 16 vCPUs (AMD EPYC).", "RPBE single point on a slab, with a search for lower electronic states, 2 runs (72 to 85 atoms): 29 to 41 s each on 16 vCPUs (AMD EPYC).", "rev-vdW-DF2 force constants of an adsorbate by finite differences in the DFT code, 3 runs (85 atoms): 384 to 1,606 s each on 16 vCPUs (AMD EPYC, Intel Xeon)."]}